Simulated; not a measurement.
{"formula": "CaY4Sb5", "space_group": "Immm", "property": "electric field gradients and quadrupole couplings", "method": {"name": "r²SCAN+rVV10", "program": "dft", "known_error": "In our tests on 74 crystals, 83 quadrupole couplings of various elements lay typically 10% from the measured ones, and within 25% four times in five, though small ones can be far off."}, "notes": ["The gradients are for atoms at rest. Vzz is the tensor's principal value of largest size. A coupling is the size of eQVzz/h, for the isotope's tabulated quadrupole moment Q (Stone, IAEA, INDC(NDS)-0833, 2021). A site's number counts its element's sites in the structure's order.", "Spin–orbit coupling is left out, which can move the gradients at and beside Sb. In our tests it moved some heavy elements' by next to nothing, and Bi's in Bi₂Se₃ by over half."], "caution": "Some of these results are doubtful; see the notes after them.", "structure": {"cell": {"a": 4.388, "b": 6.206, "c": 22.042}, "sites": [["Ca", "2a", 0, 0, 0], ["Y", "4i", 0, 0, 0.2005], ["Y", "4i", 0, 0, 0.4014], ["Sb", "2d", 0.5, 0, 0.5], ["Sb", "4j", 0.5, 0, 0.1039], ["Sb", "4j", 0.5, 0, 0.3006]], "relaxed_in": "r²SCAN+rVV10", "starting_structure": "a calculated one from the Alexandria database"}, "values": {"sites": {"Ca": {"Vzz_1e21_V_per_m2": -0.8, "asymmetry": 0.1, "isotope": "43Ca", "quadrupole_coupling_size_MHz": 0.786, "highest_NQR_line_MHz": 0.168}, "Y1": {"Vzz_1e21_V_per_m2": 1.06, "asymmetry": 0.02}, "Y2": {"Vzz_1e21_V_per_m2": -0.32, "asymmetry": 0.41}, "Sb1": {"Vzz_1e21_V_per_m2": -1.85, "asymmetry": 0.24, "Vzz_axis": "along b (towards a neighbouring Ca)", "isotope": "121Sb", "quadrupole_coupling_size_MHz": 24.3, "highest_NQR_line_MHz": 7.2}, "Sb2": {"Vzz_1e21_V_per_m2": -1.42, "asymmetry": 0.74, "Vzz_axis": "along c", "isotope": "121Sb", "quadrupole_coupling_size_MHz": 18.7, "highest_NQR_line_MHz": 5.15}, "Sb3": {"Vzz_1e21_V_per_m2": 1.44, "asymmetry": 0.88, "Vzz_axis": "along c", "isotope": "121Sb", "quadrupole_coupling_size_MHz": 18.9, "highest_NQR_line_MHz": 5.09}}}, "ground_state": {"method": "r²SCAN+rVV10", "program": "dft", "energy_above_hull_meV_per_atom": 34, "magnetic_order": "none"}, "notes_on_the_results": {"notes": ["By Löwdin's projections, Sb1's p orbital along the axis of Vzz holds 1.37 electrons, and the two across it 1.33 each on average; Sb2's p orbital along the axis of Vzz holds 1.35 electrons, and the two across it 1.33 each on average; Sb3's p orbital along the axis of Vzz holds 1.32 electrons, and the two across it 1.33 each on average. These counts move charge from anions to cations, so they compare only between sites with like neighbours, and to about 0.03 electron. In our tests an imbalance of under 0.2 electron followed the gradient poorly.", "At Ca, Y1 and Y2, a coarser mesh of k-points may change the gradient by up to a quarter, or by 0.04 × 10²¹ V/m² where it is small.", "Where the asymmetry is near 1, Vzz's sign and axis say little."]}, "run_times": {"this_property": ["r²SCAN+rVV10 single point with electric field gradients, 2 runs (10 atoms): 17 s (640 k-points) and 27 s (1,620 k-points) on 16 vCPUs (AMD EPYC).", "r²SCAN+rVV10 single point (10 atoms, 336 k-points): 18 s on 16 vCPUs (AMD EPYC).", "Together these used 17 vCPU-minutes."]}}